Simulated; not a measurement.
{"material": "ZrGe₂ on InGaAs₂(110)", "family": "semiconductors under one contact", "design": {"semiconductor": "InGaAs2", "face": "(110)", "contact": "ZrGe2"}, "name": "ZrGe₂ on InGaAs₂(110)", "semiconductor": "InGaAs2", "semiconductor_face": "(110)", "contact": "ZrGe2", "contact_structure": "C49", "contact_space_group": "Cmcm", "spin": "none, so any magnetic order is left out", "terminating_element": null, "segregated_element": null, "method": "Periodic cells of alternating semiconductor and contact, each with two interfaces and its own orientation of the contact, which takes the strain. The learned potential PET-MAD chose each cell's endings and arrangement. Our DFT code then relaxed all but the semiconductor's middle in r²SCAN (PAW, 480 eV). A barrier joins r²SCAN's Fermi level to the bulk's HSE06 band edges through the electrostatic potential in that middle, with spin–orbit coupling in the valence edge. It and the interface energy are means of the cell's two interfaces. The interface energy is against the bulk semiconductor and the strained contact, whose strain energy is the learned potential's, at the chemical potentials given, which are in the middle of any range that is left free, and against the pure element for any added atoms. That with no reservoir has each cell at the potentials that favour it least, of those that the two crystals allow with the difference between the two mixed elements held as given. A relaxation has settled once its forces are under 0.12 eV/Å and the next step promises under 0.03 eV, or once they are under 0.35 eV/Å and two steps have gained under 0.03 eV.", "check_against_measurements": {"summary": "The calculated electron barriers were compared with 84 published values, for cleanly laid metals and a few silicides on 16 semiconductors, and their difference between two semiconductors under one contact was 0.42 eV off (root mean square), or 0.38 eV without two partly finished cases. Diamond, SiC, GaN and ZnO were then set aside, as their barriers had been 0.6 to 1.2 eV off in separate checks of changing the contact, and on the other eleven it was 0.30 eV off, against 0.58 eV for predicting none, with barriers that were 0.16 eV too low on average, and nearly 0.4 eV on ZnS, ZnTe and CdTe. The difference between two contacts on one III–V crystal was worse than predicting none, and so was that between two nitrides or other such compounds on Si or Ge. On Ge, counting a later comparison, six of the seven contacts that were calculated under 0.35 eV measure 0.49 to 0.60. The ordered alloys, InAs, GaSb, AlSb, AlP, BP, BAs, BeTe, CdSe, the polar faces of CdS, compound contacts on any of these but Si and Ge, hole barriers, interface energies and the effect of changing the face are unchecked.", "properties": {"electron barrier": {"bar": "missed, with an error in a change of 0.42 eV, against a bar of 0.40 and 1.50 for predicting no change, once two partly finished cases are counted", "least_change_taken_as_resolved": "0.45 eV"}}, "failed": {"a barrier's change between two contacts on one III–V crystal": "an error in a change of 0.22 eV, against a bar of 0.40 and 0.17 for predicting no change", "a barrier's change between two nitrides or other such compounds on Si or Ge": "an error in a change of 0.36 eV, against a bar of 0.40 and 0.26 for predicting no change"}}, "notes": ["arsenic's chemical potential is against its layers as r²SCAN relaxed them, which lie much further apart than in grey arsenic", "every interface is clean and at 0 K; the search lets the outer 3 to 4 Å of each crystal mix, which for a reactive metal can take up most or all of the contact, as that may be only 11 Å thick", "the search is short and can miss the lowest arrangement, and the barriers have no image lowering or band bending", "the k-mesh is shifted to leave out the zone's centre, so states at a band's very edge aren't sampled; a negative barrier means that the Fermi level lies in the band, and its size is rough", "VASP supplied the band edges' small steps from the k-mesh to the true extrema, and the spin–orbit shift", "the two mixed elements' chemical potentials differ as the energies of formation of InAs and GaAs do, or as nearly as the contact allows", "InGaAs₂ is an ordered crystal, which stands for the alloy with equal parts"], "caution": "Some of these results are doubtful; see the notes after them.", "electron_barrier_eV": -0.16, "hole_barrier_eV": 0.68, "hse06_band_gap_eV": 0.52, "interface_energy_J_per_m2": 0.62, "interface_energy_with_no_reservoir_J_per_m2": 1.18, "values_are": "means over the cells", "cells_without_a_result": 0, "barrier_standard_error_eV": 0.1, "barrier_standard_error_is": "from the 0.14 eV by which such a contact's cells usually scatter", "chemical_potentials_against_the_elements_eV": {"In": -0.36, "Ga": -0.49, "As": -0.36, "Zr": -0.94, "Ge": -0.47}, "cells": [{"contact_face": "(021)", "contact_strains_percent": [3.6, -2.3], "area_angstrom2": 98.4, "formula": "As45Ga21Ge38In21Zr24", "electron_barrier_eV": -0.16, "hole_barrier_eV": 0.68, "interface_energy_J_per_m2": 0.65, "k_mesh": [4, 4, 1], "largest_force_eV_per_angstrom": 0.078, "relaxation_settled": true, "thickest_mixed_layer_angstrom": 0.1, "contact_atoms": 62, "contact_atoms_over_3.6_angstrom_from_the_semiconductors": 35, "structure_from_the_learned_potential": {"lattice_angstrom": [[8.308, 5.92, 0.0], [-8.308, 5.92, 0.0], [-1.891, -2.496, 34.194]], "species": ["Ge", "Ge", "Ge", "Ge", "Ge", "Ge", "Ge", "Ge", "Ge", "Zr", "Zr", "Zr", "Zr", "Zr", "Zr", "As", "Ge", "Ge", "As", "Ga", "In", "As", "As", "As", "In", "As", "In", "In", "Ga", "Ga", "Ga", "Ga", "As", "As", "As", "As", "As", "In", "As", "In", "As", "In", "As", "In", "Ga", "As", "Ga", "As", "Ga", "As", "Ga", "As", "As", "In", "As", "In", "As", "In", "As", "In", "Ga", "As", "Ga", "As", "Ga", "As", "Ga", "As", "As", "In", "As", "In", "As", "In", "As", "In", "Ga", "As", "Ga", "As", "Ga", "As", "Ga", "As", "As", "As", "As", "As", "In", "In", "In", "In", "Ga", "Ga", "Ga", "As", "Ga", "As", "As", "As", "As", "In", "As", "As", "Zr", "Zr", "Zr", "Zr", "Zr", "Zr", "Ge", "Ge", "Ge", "Ge", "Ge", "Ge", "Ge", "Ge", "Ge", "Ge", "Ge", "Ge", "Zr", "Zr", "Zr", "Zr", "Zr", "Zr", "Ge", "Ge", "Ge", "Ge", "Ge", "Ge", "Ge", "Ge", "Ge", "Ge", "Ge", "Ge", "Zr", "Zr", "Zr", "Zr", "Zr", "Zr", "Ge", "Ge", "Ge"], "cartesian_positions_angstrom": [[0.546, 1.953, -14.248], [0.577, 9.855, -14.247], [0.582, 5.861, -14.248], [-5.291, 7.868, -13.49], [2.906, 5.871, -13.18], [-2.003, 7.829, -13.107], [2.793, 9.893, -13.045], [-2.0, 3.95, -12.906], [6.26, 5.843, -12.882], [0.772, 7.845, -12.396], [-7.566, 5.925, -12.261], [0.764, 3.889, -12.267], [4.399, 7.932, -12.043], [-3.89, 5.964, -11.992], [4.407, 3.785, -11.981], [-1.197, 1.921, -11.392], [-1.104, 9.782, -11.324], [-1.064, 5.951, -11.342], [-5.882, 7.692, -11.057], [2.151, 6.082, -10.666], [-2.498, 7.871, -9.885], [0.32, 10.844, -9.618], [-4.145, 4.522, -9.553], [4.056, 5.066, -9.495], [2.037, 8.812, -9.592], [-0.039, 4.587, -9.325], [-2.104, 2.963, -9.102], [2.207, 3.261, -8.859], [-4.086, 5.79, -7.319], [0.02, 11.798, -7.311], [0.026, 5.989, -7.232], [4.11, 6.015, -7.186], [-2.088, 7.276, -7.334], [2.055, 7.386, -7.323], [-6.16, 7.186, -7.211], [6.255, 7.208, -7.182], [-4.154, 4.557, -5.193], [2.077, 8.88, -5.193], [0.0, 10.478, -5.193], [-2.077, 8.88, -5.193], [0.0, 4.557, -5.193], [-2.077, 2.96, -5.193], [4.154, 4.557, -5.193], [2.077, 2.96, -5.193], [-4.154, 5.92, -3.116], [2.077, 7.283, -3.116], [-8.308, 5.92, -3.116], [-2.077, 7.283, -3.116], [0.0, 5.92, -3.116], [6.231, 7.283, -3.116], [4.154, 5.92, -3.116], [-6.231, 7.283, -3.116], [-4.154, 4.557, -1.038], [2.077, 8.88, -1.038], [0.0, 10.478, -1.038], [-2.077, 8.88, -1.038], [0.0, 4.557, -1.038], [-2.077, 2.96, -1.038], [4.154, 4.557, -1.038], [2.077, 2.96, -1.038], [-4.154, 5.92, 1.038], [2.077, 7.283, 1.038], [-8.308, 5.92, 1.038], [-2.077, 7.283, 1.038], [0.0, 5.92, 1.038], [6.231, 7.283, 1.038], [4.154, 5.92, 1.038], [-6.231, 7.283, 1.038], [-4.154, 4.557, 3.116], [2.077, 8.88, 3.116], [0.0, 10.478, 3.116], [-2.077, 8.88, 3.116], [0.0, 4.557, 3.116], [-2.077, 2.96, 3.116], [4.154, 4.557, 3.116], [2.077, 2.96, 3.116], [-4.154, 5.92, 5.193], [2.077, 7.283, 5.193], [-8.308, 5.92, 5.193], [-2.077, 7.283, 5.193], [0.0, 5.92, 5.193], [6.231, 7.283, 5.193], [4.154, 5.92, 5.193], [-6.231, 7.283, 5.193], [4.218, 4.278, 7.056], [-0.038, 10.462, 7.183], [-0.059, 4.504, 7.241], [-4.134, 4.712, 7.289], [-2.166, 2.985, 7.233], [2.118, 8.977, 7.314], [2.014, 2.881, 7.334], [-1.969, 8.672, 7.431], [4.194, 5.74, 8.905], [0.086, 11.932, 9.114], [-4.037, 6.024, 9.452], [6.053, 7.24, 9.373], [-0.197, 5.566, 9.463], [-6.157, 7.382, 9.652], [-1.953, 7.401, 9.873], [1.758, 9.052, 9.981], [2.194, 5.508, 10.164], [-3.99, 3.329, 10.379], [-0.542, 3.631, 11.148], [-0.644, 11.179, 11.33], [-6.139, 5.364, 11.817], [2.183, 3.316, 11.874], [2.2, 7.401, 12.06], [-2.504, 5.347, 12.13], [-2.463, 9.29, 12.193], [5.916, 7.381, 12.223], [3.918, 5.352, 12.791], [0.265, 5.39, 12.855], [0.25, 9.26, 12.884], [0.328, 1.368, 12.903], [-4.47, 7.319, 12.959], [3.773, 9.364, 13.157], [-2.177, 7.324, 14.046], [-2.219, 3.428, 14.135], [5.978, 5.356, 14.186], [1.113, 11.239, 14.469], [1.122, 3.453, 14.476], [1.111, 7.349, 14.633], [3.884, 3.394, 15.183], [-4.433, 5.402, 15.206], [3.884, 7.33, 15.22], [-0.829, 9.327, 15.557], [-0.83, 5.368, 15.533], [-0.802, 1.416, 15.504], [1.966, 9.303, 16.196], [1.963, 5.356, 16.175], [-6.348, 7.352, 16.154], [-3.015, 3.386, 16.581], [5.283, 5.361, 16.629], [-2.993, 7.368, 16.557], [-0.596, 3.4, 17.478], [-0.597, 11.297, 17.5], [-0.609, 7.339, 17.493], [2.762, 3.41, 17.874], [-5.547, 5.391, 17.861], [2.752, 7.314, 17.895], [-2.8, 9.317, 18.612], [-2.771, 5.371, 18.521], [5.518, 7.344, 18.587], [0.838, 9.274, 18.848], [0.835, 5.373, 18.875], [0.846, 1.469, 18.841], [3.602, 9.306, 19.529], [3.564, 5.378, 19.566], [-4.699, 7.339, 19.543]]}, "structure_relaxed_in_r2scan": {"lattice_angstrom": [[8.308, 5.92, 0.0], [-8.308, 5.92, 0.0], [-1.916, -2.516, 34.199]], "species": ["Ge", "Ge", "Ge", "Ge", "Ge", "Ge", "Ge", "Ge", "Ge", "Zr", "Zr", "Zr", "Zr", "Zr", "Zr", "As", "Ge", "Ge", "As", "Ga", "In", "As", "As", "As", "In", "As", "In", "In", "Ga", "Ga", "Ga", "Ga", "As", "As", "As", "As", "As", "In", "As", "In", "As", "In", "As", "In", "Ga", "As", "Ga", "As", "Ga", "As", "Ga", "As", "As", "In", "As", "In", "As", "In", "As", "In", "Ga", "As", "Ga", "As", "Ga", "As", "Ga", "As", "As", "In", "As", "In", "As", "In", "As", "In", "Ga", "As", "Ga", "As", "Ga", "As", "Ga", "As", "As", "As", "As", "As", "In", "In", "In", "In", "Ga", "Ga", "Ga", "As", "Ga", "As", "As", "As", "As", "In", "As", "As", "Zr", "Zr", "Zr", "Zr", "Zr", "Zr", "Ge", "Ge", "Ge", "Ge", "Ge", "Ge", "Ge", "Ge", "Ge", "Ge", "Ge", "Ge", "Zr", "Zr", "Zr", "Zr", "Zr", "Zr", "Ge", "Ge", "Ge", "Ge", "Ge", "Ge", "Ge", "Ge", "Ge", "Ge", "Ge", "Ge", "Zr", "Zr", "Zr", "Zr", "Zr", "Zr", "Ge", "Ge", "Ge"], "cartesian_positions_angstrom": [[0.547, 1.967, -14.254], [0.577, 9.874, -14.25], [0.571, 5.889, -14.241], [-5.267, 7.887, -13.504], [2.949, 5.871, -13.239], [-1.989, 7.836, -13.089], [2.758, 9.91, -13.042], [-1.98, 3.977, -12.893], [6.29, 5.853, -12.866], [0.76, 7.869, -12.382], [-7.546, 5.957, -12.274], [0.782, 3.894, -12.307], [4.413, 7.955, -12.086], [-3.888, 5.979, -12.008], [4.421, 3.797, -12.015], [-1.191, 1.928, -11.381], [-1.082, 9.801, -11.324], [-1.001, 5.942, -11.293], [-5.896, 7.761, -11.092], [2.191, 6.075, -10.766], [-2.499, 7.882, -9.89], [0.335, 10.836, -9.614], [-4.157, 4.542, -9.546], [4.039, 5.029, -9.505], [2.053, 8.782, -9.644], [-0.074, 4.565, -9.268], [-2.121, 2.969, -9.094], [2.182, 3.25, -8.856], [-4.094, 5.801, -7.323], [0.008, 11.789, -7.331], [0.014, 5.99, -7.233], [4.081, 6.012, -7.209], [-2.097, 7.294, -7.334], [2.051, 7.395, -7.319], [-6.179, 7.176, -7.191], [6.228, 7.196, -7.177], [-4.154, 4.557, -5.193], [2.077, 8.88, -5.193], [0.0, 10.478, -5.193], [-2.077, 8.88, -5.193], [0.0, 4.557, -5.193], [-2.077, 2.96, -5.193], [4.154, 4.557, -5.193], [2.077, 2.96, -5.193], [-4.154, 5.92, -3.116], [2.077, 7.283, -3.116], [-8.308, 5.92, -3.116], [-2.077, 7.283, -3.116], [0.0, 5.92, -3.116], [6.231, 7.283, -3.116], [4.154, 5.92, -3.116], [-6.231, 7.283, -3.116], [-4.154, 4.557, -1.038], [2.077, 8.88, -1.038], [0.0, 10.478, -1.038], [-2.077, 8.88, -1.038], [0.0, 4.557, -1.038], [-2.077, 2.96, -1.038], [4.154, 4.557, -1.038], [2.077, 2.96, -1.038], [-4.154, 5.92, 1.038], [2.077, 7.283, 1.038], [-8.308, 5.92, 1.038], [-2.077, 7.283, 1.038], [0.0, 5.92, 1.038], [6.231, 7.283, 1.038], [4.154, 5.92, 1.038], [-6.231, 7.283, 1.038], [-4.154, 4.557, 3.116], [2.077, 8.88, 3.116], [0.0, 10.478, 3.116], [-2.077, 8.88, 3.116], [0.0, 4.557, 3.116], [-2.077, 2.96, 3.116], [4.154, 4.557, 3.116], [2.077, 2.96, 3.116], [-4.154, 5.92, 5.193], [2.077, 7.283, 5.193], [-8.308, 5.92, 5.193], [-2.077, 7.283, 5.193], [0.0, 5.92, 5.193], [6.231, 7.283, 5.193], [4.154, 5.92, 5.193], [-6.231, 7.283, 5.193], [4.218, 4.306, 7.046], [0.006, 10.433, 7.157], [-0.049, 4.506, 7.217], [-4.135, 4.713, 7.285], [-2.17, 2.993, 7.23], [2.153, 8.939, 7.342], [2.033, 2.883, 7.354], [-1.972, 8.691, 7.431], [4.184, 5.865, 8.85], [0.118, 11.873, 9.122], [-4.013, 6.008, 9.491], [6.123, 7.264, 9.343], [-0.202, 5.599, 9.437], [-6.152, 7.376, 9.645], [-1.952, 7.442, 9.842], [1.744, 9.021, 9.993], [2.198, 5.507, 10.124], [-3.983, 3.349, 10.445], [-0.564, 3.673, 11.135], [-0.705, 11.154, 11.318], [-6.175, 5.372, 11.838], [2.141, 3.355, 11.883], [2.186, 7.356, 12.054], [-2.506, 5.326, 12.203], [-2.437, 9.263, 12.226], [5.926, 7.367, 12.221], [3.921, 5.33, 12.834], [0.248, 5.407, 12.866], [0.279, 9.285, 12.873], [0.333, 1.386, 12.914], [-4.49, 7.329, 12.916], [3.736, 9.349, 13.179], [-2.258, 7.312, 14.107], [-2.226, 3.4, 14.154], [6.026, 5.362, 14.174], [1.108, 11.26, 14.49], [1.104, 3.432, 14.482], [1.101, 7.346, 14.63], [3.886, 3.391, 15.193], [-4.426, 5.397, 15.204], [3.888, 7.33, 15.231], [-0.826, 9.319, 15.541], [-0.829, 5.364, 15.552], [-0.813, 1.42, 15.528], [1.965, 9.313, 16.197], [1.957, 5.359, 16.191], [-6.351, 7.349, 16.16], [-3.046, 3.391, 16.608], [5.271, 5.354, 16.62], [-3.025, 7.359, 16.601], [-0.611, 3.401, 17.501], [-0.594, 11.282, 17.487], [-0.604, 7.345, 17.485], [2.748, 3.397, 17.878], [-5.555, 5.388, 17.841], [2.749, 7.321, 17.893], [-2.8, 9.32, 18.596], [-2.776, 5.37, 18.521], [5.52, 7.34, 18.575], [0.827, 9.279, 18.838], [0.826, 5.392, 18.892], [0.847, 1.45, 18.834], [3.59, 9.304, 19.545], [3.568, 5.378, 19.552], [-4.692, 7.337, 19.554]]}}, {"contact_face": "(110)", "contact_strains_percent": [5.8, 4.6], "area_angstrom2": 98.4, "formula": "As46Ga23Ge36In22Zr26", "electron_barrier_eV": -0.17, "hole_barrier_eV": 0.69, "interface_energy_J_per_m2": 0.6, "depth_of_the_deepest_atom_whose_bonding_differs_from_the_bulks_angstrom": 4.0, "k_mesh": [4, 2, 1], "largest_force_eV_per_angstrom": 0.055, "relaxation_settled": true, "thickest_mixed_layer_angstrom": 1.0, "contact_atoms": 62, "contact_atoms_over_3.6_angstrom_from_the_semiconductors": 36, "structure_from_the_learned_potential": {"lattice_angstrom": [[8.308, 0.0, 0.0], [0.0, 11.84, 0.0], [1.256, -1.844, 35.897]], "species": ["Ge", "Ge", "Ge", "Ge", "Ge", "Ge", "Ge", "Ge", "Ge", "Ge", "Ge", "Ge", "Zr", "Zr", "Zr", "Zr", "Zr", "Zr", "Ga", "As", "As", "Ga", "As", "Zr", "Ga", "Zr", "As", "Ga", "As", "In", "As", "As", "In", "In", "In", "As", "Ga", "Ga", "Ga", "As", "Ga", "As", "As", "As", "As", "In", "As", "In", "As", "In", "As", "In", "Ga", "As", "Ga", "As", "Ga", "As", "Ga", "As", "As", "In", "As", "In", "As", "In", "As", "In", "Ga", "As", "Ga", "As", "Ga", "As", "Ga", "As", "As", "In", "As", "In", "As", "In", "As", "In", "Ga", "As", "Ga", "As", "Ga", "As", "Ga", "As", "As", "As", "As", "In", "In", "In", "As", "In", "Ga", "In", "Ga", "As", "As", "Ga", "As", "As", "As", "In", "As", "Zr", "Zr", "Zr", "Zr", "Zr", "Zr", "Ge", "Ge", "Ge", "Ge", "Ge", "Ge", "Ge", "Ge", "Ge", "Ge", "Ge", "Ge", "Zr", "Zr", "Zr", "Zr", "Zr", "Zr", "Ge", "Ge", "Ge", "Ge", "Ge", "Ge", "Ge", "Ge", "Ge", "Ge", "Ge", "Ge", "Zr", "Zr", "Zr", "Zr", "Zr", "Zr"], "cartesian_positions_angstrom": [[-0.092, 7.163, -15.989], [-0.073, 3.25, -15.948], [8.236, 11.061, -15.942], [5.234, 9.163, -15.325], [5.176, 1.216, -15.296], [5.251, 5.158, -15.301], [3.512, 3.286, -14.96], [3.509, 7.102, -14.958], [3.363, 11.158, -14.855], [0.409, 9.103, -14.27], [0.406, 1.209, -14.245], [0.321, 5.232, -14.153], [6.439, 3.142, -13.722], [6.384, 7.099, -13.714], [6.448, 11.136, -13.695], [3.24, 9.047, -13.118], [3.143, 1.467, -12.996], [2.955, 5.211, -12.978], [1.496, 11.098, -12.618], [0.985, 3.315, -12.45], [5.636, 9.063, -11.902], [5.498, 5.012, -11.755], [5.641, 1.36, -11.706], [-0.028, 9.118, -11.608], [8.027, 6.132, -11.456], [-0.05, 1.045, -11.439], [2.012, 7.319, -11.413], [3.927, 11.276, -11.22], [4.093, 4.572, -9.636], [2.161, 2.663, -9.805], [8.375, 4.52, -9.455], [0.114, 10.757, -9.435], [6.198, 2.978, -9.42], [6.315, 8.976, -9.22], [2.168, 8.878, -9.208], [4.21, 10.479, -8.976], [4.129, 5.851, -7.364], [8.284, 5.81, -7.318], [0.047, 11.906, -7.202], [2.085, 1.484, -7.351], [4.12, 11.984, -7.101], [6.246, 1.396, -7.306], [6.235, 7.216, -7.304], [2.035, 7.205, -7.245], [0.0, 10.478, -5.193], [6.231, 8.88, -5.193], [0.0, 4.557, -5.193], [6.231, 2.96, -5.193], [4.154, 10.478, -5.193], [2.077, 8.88, -5.193], [4.154, 4.557, -5.193], [2.077, 2.96, -5.193], [0.0, 0.0, -3.116], [6.231, 7.283, -3.116], [0.0, 5.92, -3.116], [6.231, 1.363, -3.116], [4.154, 0.0, -3.116], [2.077, 7.283, -3.116], [4.154, 5.92, -3.116], [2.077, 1.363, -3.116], [0.0, 10.478, -1.038], [6.231, 8.88, -1.038], [0.0, 4.557, -1.038], [6.231, 2.96, -1.038], [4.154, 10.478, -1.038], [2.077, 8.88, -1.038], [4.154, 4.557, -1.038], [2.077, 2.96, -1.038], [0.0, 0.0, 1.038], [6.231, 7.283, 1.038], [0.0, 5.92, 1.038], [6.231, 1.363, 1.038], [4.154, 0.0, 1.038], [2.077, 7.283, 1.038], [4.154, 5.92, 1.038], [2.077, 1.363, 1.038], [0.0, 10.478, 3.116], [6.231, 8.88, 3.116], [0.0, 4.557, 3.116], [6.231, 2.96, 3.116], [4.154, 10.478, 3.116], [2.077, 8.88, 3.116], [4.154, 4.557, 3.116], [2.077, 2.96, 3.116], [0.0, 0.0, 5.193], [6.231, 7.283, 5.193], [0.0, 5.92, 5.193], [6.231, 1.363, 5.193], [4.154, 0.0, 5.193], [2.077, 7.283, 5.193], [4.154, 5.92, 5.193], [2.077, 1.363, 5.193], [4.018, 4.311, 6.882], [4.207, 10.365, 7.075], [8.358, 10.437, 7.28], [6.344, 3.16, 7.097], [2.113, 8.813, 7.369], [6.283, 8.789, 7.337], [0.021, 4.758, 7.454], [1.84, 2.852, 7.391], [4.176, 5.432, 8.933], [4.082, 11.361, 9.438], [0.676, 11.243, 9.505], [5.38, 3.148, 9.725], [5.541, 7.496, 9.603], [7.589, 7.243, 10.838], [2.17, 1.501, 9.988], [2.296, 9.16, 10.206], [2.33, 5.37, 10.471], [7.776, 3.464, 10.536], [6.928, 11.248, 10.928], [4.84, 9.315, 11.593], [4.864, 5.278, 11.631], [4.845, 1.327, 11.629], [1.657, 7.333, 12.244], [1.736, 3.325, 12.262], [1.552, 11.212, 12.262], [7.616, 9.291, 12.644], [7.67, 5.346, 12.674], [7.654, 1.314, 12.662], [4.585, 7.302, 13.462], [4.565, 3.33, 13.508], [4.535, 11.228, 13.535], [2.835, 9.285, 13.862], [2.807, 1.329, 13.858], [2.849, 5.331, 13.896], [8.136, 3.361, 14.471], [8.088, 11.242, 14.487], [8.117, 7.278, 14.489], [5.92, 1.374, 15.043], [5.925, 5.316, 15.05], [5.912, 9.253, 15.047], [2.475, 3.335, 15.837], [2.477, 7.308, 15.841], [2.453, 11.233, 15.843], [0.264, 1.365, 16.308], [0.269, 5.311, 16.286], [0.268, 9.274, 16.32], [5.51, 3.343, 17.036], [5.513, 7.289, 17.029], [5.514, 11.237, 17.027], [3.808, 1.373, 17.395], [3.81, 5.316, 17.393], [3.818, 9.272, 17.414], [0.709, 3.34, 18.108], [0.717, 7.282, 18.097], [0.713, 11.256, 18.11], [6.821, 1.361, 18.608], [6.824, 5.314, 18.605], [6.841, 9.265, 18.591], [3.37, 3.353, 19.375], [3.404, 7.278, 19.375], [3.402, 11.269, 19.388]]}, "structure_relaxed_in_r2scan": {"lattice_angstrom": [[8.308, 0.0, 0.0], [0.0, 11.84, 0.0], [1.315, -1.821, 35.931]], "species": ["Ge", "Ge", "Ge", "Ge", "Ge", "Ge", "Ge", "Ge", "Ge", "Ge", "Ge", "Ge", "Zr", "Zr", "Zr", "Zr", "Zr", "Zr", "Ga", "As", "As", "Ga", "As", "Zr", "Ga", "Zr", "As", "Ga", "As", "In", "As", "As", "In", "In", "In", "As", "Ga", "Ga", "Ga", "As", "Ga", "As", "As", "As", "As", "In", "As", "In", "As", "In", "As", "In", "Ga", "As", "Ga", "As", "Ga", "As", "Ga", "As", "As", "In", "As", "In", "As", "In", "As", "In", "Ga", "As", "Ga", "As", "Ga", "As", "Ga", "As", "As", "In", "As", "In", "As", "In", "As", "In", "Ga", "As", "Ga", "As", "Ga", "As", "Ga", "As", "As", "As", "As", "In", "In", "In", "As", "In", "Ga", "In", "Ga", "As", "As", "Ga", "As", "As", "As", "In", "As", "Zr", "Zr", "Zr", "Zr", "Zr", "Zr", "Ge", "Ge", "Ge", "Ge", "Ge", "Ge", "Ge", "Ge", "Ge", "Ge", "Ge", "Ge", "Zr", "Zr", "Zr", "Zr", "Zr", "Zr", "Ge", "Ge", "Ge", "Ge", "Ge", "Ge", "Ge", "Ge", "Ge", "Ge", "Ge", "Ge", "Zr", "Zr", "Zr", "Zr", "Zr", "Zr"], "cartesian_positions_angstrom": [[-0.113, 7.142, -16.002], [-0.121, 3.208, -15.968], [8.212, 11.045, -15.953], [5.217, 9.125, -15.35], [5.184, 1.19, -15.33], [5.218, 5.146, -15.348], [3.486, 3.258, -14.992], [3.485, 7.082, -14.97], [3.338, 11.136, -14.864], [0.412, 9.096, -14.268], [0.384, 1.185, -14.233], [0.312, 5.229, -14.161], [6.364, 3.137, -13.767], [6.385, 7.067, -13.738], [6.428, 11.106, -13.736], [3.214, 8.992, -13.115], [3.118, 1.452, -13.013], [2.933, 5.194, -12.986], [1.592, 11.082, -12.424], [1.009, 3.306, -12.453], [5.629, 9.027, -11.912], [5.484, 5.115, -11.812], [5.638, 1.452, -11.684], [-0.002, 9.071, -11.635], [7.94, 6.185, -11.341], [-0.04, 1.072, -11.463], [2.014, 7.268, -11.368], [4.098, 11.235, -11.327], [4.104, 4.598, -9.648], [2.203, 2.647, -9.802], [8.381, 4.501, -9.448], [0.145, 10.777, -9.44], [6.176, 2.993, -9.386], [6.361, 8.986, -9.237], [2.178, 8.909, -9.225], [4.234, 10.493, -9.031], [4.131, 5.863, -7.384], [8.28, 5.815, -7.327], [0.06, 11.898, -7.207], [2.083, 1.489, -7.33], [4.12, 11.981, -7.127], [6.254, 1.39, -7.288], [6.234, 7.232, -7.301], [2.036, 7.223, -7.25], [0.0, 10.478, -5.193], [6.231, 8.88, -5.193], [0.0, 4.557, -5.193], [6.231, 2.96, -5.193], [4.154, 10.478, -5.193], [2.077, 8.88, -5.193], [4.154, 4.557, -5.193], [2.077, 2.96, -5.193], [0.0, 0.0, -3.116], [6.231, 7.283, -3.116], [0.0, 5.92, -3.116], [6.231, 1.363, -3.116], [4.154, 0.0, -3.116], [2.077, 7.283, -3.116], [4.154, 5.92, -3.116], [2.077, 1.363, -3.116], [0.0, 10.478, -1.038], [6.231, 8.88, -1.038], [0.0, 4.557, -1.038], [6.231, 2.96, -1.038], [4.154, 10.478, -1.038], [2.077, 8.88, -1.038], [4.154, 4.557, -1.038], [2.077, 2.96, -1.038], [0.0, 0.0, 1.038], [6.231, 7.283, 1.038], [0.0, 5.92, 1.038], [6.231, 1.363, 1.038], [4.154, 0.0, 1.038], [2.077, 7.283, 1.038], [4.154, 5.92, 1.038], [2.077, 1.363, 1.038], [0.0, 10.478, 3.116], [6.231, 8.88, 3.116], [0.0, 4.557, 3.116], [6.231, 2.96, 3.116], [4.154, 10.478, 3.116], [2.077, 8.88, 3.116], [4.154, 4.557, 3.116], [2.077, 2.96, 3.116], [0.0, 0.0, 5.193], [6.231, 7.283, 5.193], [0.0, 5.92, 5.193], [6.231, 1.363, 5.193], [4.154, 0.0, 5.193], [2.077, 7.283, 5.193], [4.154, 5.92, 5.193], [2.077, 1.363, 5.193], [3.997, 4.319, 6.89], [4.178, 10.404, 7.111], [8.354, 10.417, 7.256], [6.311, 3.156, 7.113], [2.119, 8.799, 7.399], [6.246, 8.812, 7.334], [-0.006, 4.77, 7.434], [1.81, 2.861, 7.382], [4.18, 5.443, 8.95], [4.036, 11.437, 9.49], [0.628, 11.306, 9.469], [5.373, 3.096, 9.718], [5.556, 7.497, 9.596], [7.656, 7.195, 10.754], [2.041, 1.546, 9.868], [2.299, 9.172, 10.201], [2.297, 5.384, 10.433], [7.795, 3.51, 10.46], [6.999, 11.205, 10.98], [4.853, 9.329, 11.575], [4.846, 5.256, 11.634], [4.989, 1.301, 11.66], [1.649, 7.319, 12.258], [1.708, 3.362, 12.264], [1.559, 11.185, 12.283], [7.638, 9.235, 12.645], [7.703, 5.335, 12.66], [7.688, 1.36, 12.655], [4.59, 7.312, 13.451], [4.572, 3.314, 13.507], [4.545, 11.217, 13.558], [2.828, 9.266, 13.88], [2.823, 1.345, 13.838], [2.893, 5.324, 13.898], [8.137, 3.368, 14.483], [8.11, 11.238, 14.486], [8.124, 7.264, 14.508], [5.938, 1.348, 15.052], [5.928, 5.31, 15.034], [5.909, 9.262, 15.052], [2.496, 3.351, 15.832], [2.508, 7.295, 15.85], [2.482, 11.235, 15.836], [0.283, 1.352, 16.313], [0.287, 5.317, 16.302], [0.281, 9.268, 16.327], [5.532, 3.34, 17.026], [5.545, 7.279, 17.014], [5.559, 11.23, 17.025], [3.8, 1.368, 17.408], [3.805, 5.324, 17.421], [3.803, 9.266, 17.434], [0.731, 3.326, 18.113], [0.735, 7.293, 18.111], [0.731, 11.257, 18.134], [6.817, 1.357, 18.61], [6.832, 5.302, 18.608], [6.841, 9.25, 18.607], [3.402, 3.346, 19.387], [3.438, 7.3, 19.409], [3.42, 11.265, 19.422]]}}], "notes_on_the_results": {"notes": ["at electron barriers under 0.17 eV the Fermi level is inside r²SCAN's own conduction band, whose electrons may hold the barrier up", "the search could add or remove atoms at the chemical potentials given, as if from a reservoir, and the interface energy includes what that gained; had the two crystals been their only source, with pure elements left over or the alloy's proportions shifted, the same cells would give 1.18 J/m², or less if those elements reacted in turn", "the calculated gap is 0.2 to 0.4 eV narrower than the measured one"]}, "run_times": ["structure search with the learned potential PET-MAD, 2 runs (149 to 153 atoms): 1,009 to 1,193 s each on 16 vCPUs (AMD EPYC).", "r²SCAN relaxation in our DFT code, 2 runs (149 to 153 atoms): 217 to 259 s each on 16 vCPUs (AMD EPYC).", "r²SCAN single point in our DFT code (149 atoms): 533 s on 60 vCPUs (Intel Xeon).", "r²SCAN single point in our DFT code (153 atoms): 126 s on 60 vCPUs (AMD EPYC)."]}